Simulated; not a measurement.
{"material": "amorphous Zr₅₁Hf₄₉ oxynitride with 34% N", "family": "amorphous high-κ oxides", "design": {"base": "Hf", "second": "Zr", "second_percent": 51, "third": null, "third_percent": 0, "fourth": null, "fourth_percent": 0, "nitrogen": 34}, "nominal_atomic_percent": {"Hf": 18.09, "N": 21.45, "O": 41.64, "Zr": 18.82}, "method": "One cell of this glass, which learned potentials quenched from the melt and DFT then relaxed. One cell's values scatter about the glass's. Springs kept the hot anions from pairing. So fast a quench leaves more disorder than a real glass has, and the composition may really crystallise or unmix. VASP then calculated the cells in r²SCAN+rVV10 at one k-point, without spin. A cell counts as relaxed if no force is over 0.15 eV/Å. A learned potential proposes how the ions follow a strain or a field, and directions in which it slides are pinned. That can leave one cell's modulus a fifth too high. The moduli are Voigt's averages, an upper bound. Neighbours are counted within 1.32 times the cation's usual distance to its three nearest anions, and their means are over the cations. The mean bond length averages each kind of bond's median. The formation energy is from the elements' crystals and molecules, whose runs had their own cutoff and k-meshes, with no correction. The electrons' responses are plain r²SCAN's. The spectrum is of independent electrons on a finer mesh, with the empty bands raised by HSE06's shift. Tauc's line is fitted where α is 30,000 to 200,000 per cm, and no gap is given where it ends well below the cells' lowest transitions. The index is at 633 nm, from ε∞ in a finite field, with that spectrum's dispersion.", "check_against_measurements": {"summary": "Against measurements on dense films and bulk glasses of oxides and oxynitrides, this method's mean error, and its root-mean-square error in a change, were: density 1% low and 5% (45 cases); Young's modulus 18% low and 21% (29 cases); index 1% high and 3% (34 cases); dielectric constant κ 3% low and 37% (76 cases); Tauc gap 13% low and 23% (31 cases, and 1 with no value). Over amorphous materials of all sorts, they were 1% high and 2% for 50 bond lengths, and 1% high and 13% for 53 coordination numbers. No formation energy or thermal conductivity was compared.", "properties": {"density": {"bar": "met", "least_change_taken_as_resolved": "12%"}, "Young's modulus": {"bar": "missed, with an error in a change of 21% (23% among films), against a bar of 11% and 64% for predicting no change", "least_change_taken_as_resolved": "26%"}, "refractive index": {"bar": "missed, with an error in a change of 4.1% among films, against a bar of 3.5% and 19% for predicting no change", "least_change_taken_as_resolved": "7%"}, "dielectric constant κ": {"bar": "missed, with an error in a change of 37% (45% among films), against a bar of 15% and 90% for predicting no change", "least_change_taken_as_resolved": "57%"}, "Tauc gap": {"bar": "missed, with an error in a change of 23%, against a bar of 9% and 39% for predicting no change", "least_change_taken_as_resolved": "26%"}, "mean bond length": {"bar": "missed, with an error in a change of 2.7% among films, against a bar of 2% and 22% for predicting no change", "least_change_taken_as_resolved": "4%"}, "mean coordination number": {"bar": "missed, with an error in a change of 13% (15% among films), against a bar of 10% and 69% for predicting no change", "least_change_taken_as_resolved": "17%"}}}, "known_limit": "In the comparison with measurements, five of nine films with much La or Zr had a calculated κ of 1.6 to 1.8 times the measured one, though two of LaLuO₃ had a third too little. So a rise in κ that comes from adding either may not be real.", "atoms_in_the_cell": {"Hf": 19, "N": 22, "O": 43, "Zr": 19}, "density_g_per_cm3": 7.884, "youngs_modulus_gpa": 152.595, "mean_coordination": 6.237, "mean_bond_length_angstrom": 2.149, "formation_energy_ev_per_atom": -2.98, "static_dielectric_constant": 28.135, "refractive_index": 2.447, "tauc_gap_ev": 3.461, "bulk_modulus_gpa": 135.442, "shear_modulus_gpa": 58.144, "electronic_dielectric_constant": 5.643, "hse06_gap_between_levels_at_gamma_ev": 3.3, "failures": [], "structure_from_the_learned_potential": {"cubic_cell_side_angstrom": 10.91, "positions_angstrom": {"Hf": [[6.559, 6.818, 5.566], [1.696, 2.823, 3.367], [8.435, 5.695, 9.291], [5.497, 0.646, 9.915], [6.379, 3.428, 7.974], [1.255, 1.342, 6.248], [9.652, 1.497, 3.471], [4.379, 9.054, 3.756], [6.619, 0.456, 2.944], [0.689, 0.882, 10.343], [4.735, 3.199, 2.263], [10.513, 3.695, 0.521], [1.714, 4.403, 6.296], [5.002, 5.898, 10.751], [6.522, 8.592, 0.638], [0.957, 5.943, 9.344], [7.318, 0.338, 6.375], [8.632, 0.309, 9.242], [1.507, 6.89, 1.565]], "N": [[1.241, 7.763, 10.435], [3.163, 8.815, 8.364], [9.654, 1.956, 10.324], [8.7, 1.394, 7.493], [5.14, 7.153, 4.096], [3.472, 1.691, 3.042], [8.579, 4.662, 0.386], [2.545, 2.789, 5.473], [2.985, 9.635, 2.317], [10.662, 3.103, 2.495], [5.215, 10.613, 4.905], [6.218, 2.205, 6.269], [2.993, 6.013, 5.941], [5.614, 1.457, 1.17], [5.382, 7.924, 6.919], [6.875, 2.084, 9.571], [8.178, 0.014, 4.386], [5.267, 7.803, 9.93], [10.287, 10.053, 9.953], [5.802, 10.579, 8.004], [0.655, 0.945, 4.316], [8.363, 9.645, 7.624]], "O": [[1.534, 7.004, 7.69], [2.087, 10.289, 10.202], [8.382, 8.204, 1.728], [4.739, 10.009, 0.252], [4.4, 3.424, 8.176], [9.986, 10.607, 2.43], [10.134, 7.23, 8.938], [6.672, 4.041, 2.077], [7.79, 5.506, 4.174], [0.871, 5.33, 0.495], [1.329, 2.831, 10.606], [6.407, 5.137, 9.46], [1.37, 0.775, 1.449], [7.215, 10.156, 10.346], [3.458, 6.979, 1.025], [2.938, 8.938, 5.277], [6.249, 4.971, 6.341], [3.098, 0.583, 6.565], [8.158, 1.481, 2.007], [8.203, 8.049, 5.101], [4.879, 4.136, 4.179], [10.567, 6.322, 5.731], [6.081, 9.464, 2.46], [8.338, 4.185, 7.887], [0.2, 8.44, 1.754], [9.879, 5.978, 2.634], [7.828, 6.911, 7.565], [3.645, 1.469, 10.146], [1.067, 4.582, 4.335], [0.706, 1.203, 8.269], [2.945, 4.331, 2.548], [0.056, 3.107, 6.425], [4.365, 3.991, 0.318], [6.204, 6.652, 1.305], [10.894, 8.857, 4.318], [1.987, 7.016, 3.544], [5.987, 2.121, 3.74], [8.815, 3.104, 4.549], [7.983, 7.611, 10.223], [1.707, 4.24, 8.311], [0.306, 9.058, 6.834], [3.287, 5.792, 9.5], [10.283, 4.665, 9.353]], "Zr": [[9.919, 2.856, 8.151], [3.738, 6.892, 7.759], [6.832, 3.685, 4.81], [1.354, 7.63, 5.505], [9.94, 8.354, 0.017], [3.448, 0.495, 1.309], [4.375, 1.698, 5.146], [3.367, 8.62, 10.56], [9.997, 4.856, 4.232], [7.895, 5.749, 2.002], [1.082, 9.019, 8.723], [9.367, 8.077, 6.83], [1.039, 10.174, 2.943], [7.458, 2.707, 0.554], [9.067, 9.108, 3.494], [3.142, 3.403, 9.671], [3.641, 5.778, 4.011], [6.706, 8.587, 8.452], [4.264, 9.849, 6.836]]}}, "structure_relaxed_by_dft": {"cubic_cell_side_angstrom": 10.884, "positions_angstrom": {"Hf": [[6.569, 6.787, 5.568], [1.7, 2.795, 3.336], [8.374, 5.682, 9.274], [5.45, 0.65, 9.837], [6.378, 3.409, 7.945], [1.254, 1.376, 6.226], [9.612, 1.458, 3.457], [4.366, 8.982, 3.711], [6.59, 0.404, 2.996], [0.706, 0.906, 10.343], [4.743, 3.184, 2.261], [10.465, 3.723, 0.54], [1.595, 4.489, 6.255], [4.96, 5.865, 10.739], [6.487, 8.577, 0.613], [0.946, 5.938, 9.338], [7.331, 0.337, 6.348], [8.603, 0.358, 9.25], [1.48, 6.876, 1.597]], "N": [[1.222, 7.767, 10.453], [3.158, 8.836, 8.345], [9.642, 1.98, 10.307], [8.708, 1.402, 7.49], [5.143, 7.093, 4.076], [3.486, 1.667, 3.058], [8.503, 4.669, 0.394], [2.494, 2.836, 5.446], [2.972, 9.553, 2.21], [10.593, 3.131, 2.527], [5.238, 10.583, 4.842], [6.243, 2.206, 6.236], [2.99, 6.034, 5.957], [5.587, 1.451, 1.166], [5.365, 7.922, 6.89], [6.881, 2.054, 9.559], [8.186, 10.855, 4.363], [5.207, 7.765, 9.876], [10.262, 10.058, 9.946], [5.805, 10.586, 7.932], [0.654, 0.95, 4.288], [8.341, 9.627, 7.588]], "O": [[1.555, 7.019, 7.715], [2.071, 10.271, 10.206], [8.328, 8.16, 1.713], [4.747, 9.996, 0.217], [4.392, 3.281, 8.161], [9.988, 10.566, 2.422], [10.115, 7.228, 8.922], [6.658, 4.041, 2.169], [7.8, 5.495, 4.18], [0.862, 5.335, 0.501], [1.312, 2.863, 10.615], [6.352, 5.127, 9.394], [1.39, 0.833, 1.485], [7.156, 10.117, 10.261], [3.439, 6.934, 1.012], [2.917, 8.991, 5.205], [6.239, 4.956, 6.335], [3.096, 0.608, 6.519], [8.128, 1.426, 1.99], [8.225, 8.003, 5.092], [4.805, 4.037, 4.251], [10.727, 6.14, 5.758], [6.016, 9.424, 2.424], [8.321, 4.18, 7.877], [0.152, 8.404, 1.805], [9.873, 5.983, 2.615], [7.797, 6.904, 7.537], [3.585, 1.452, 10.154], [1.124, 4.585, 4.23], [0.757, 1.252, 8.274], [2.972, 4.302, 2.495], [0.004, 3.107, 6.355], [4.408, 3.937, 0.295], [6.175, 6.639, 1.273], [0.008, 8.813, 4.34], [2.04, 7.032, 3.547], [5.988, 2.105, 3.721], [8.781, 3.06, 4.532], [7.936, 7.612, 10.161], [1.636, 4.214, 8.269], [0.325, 9.052, 6.821], [3.252, 5.713, 9.48], [10.231, 4.677, 9.36]], "Zr": [[9.933, 2.887, 8.142], [3.751, 6.888, 7.782], [6.822, 3.675, 4.774], [1.386, 7.64, 5.516], [9.91, 8.358, 0.016], [3.469, 0.504, 1.298], [4.353, 1.757, 5.138], [3.335, 8.619, 10.596], [10.002, 4.763, 4.162], [7.859, 5.776, 2.02], [1.091, 9.029, 8.705], [9.352, 8.082, 6.841], [1.061, 10.144, 2.957], [7.405, 2.684, 0.582], [9.093, 9.03, 3.47], [3.109, 3.395, 9.634], [3.627, 5.718, 4.022], [6.684, 8.567, 8.434], [4.255, 9.844, 6.787]]}}, "run_times": ["melt and quench on the learned potential PET-MAD-S 1.6 (with VASP's single points, to correct its pressure), 6 runs (100 to 103 atoms): 7,999 to 10,349 s each on 4 vCPUs (AMD EPYC).", "r²SCAN+rVV10 relaxation in VASP, 6 runs (100 to 103 atoms): 261 to 1,114 s each on 16 vCPUs (AMD EPYC, Intel Xeon).", "r²SCAN response to a field in VASP, 4 runs (100 to 103 atoms): 880 to 1,210 s each on 16 vCPUs (AMD EPYC, Intel Xeon).", "r²SCAN+rVV10 force constants in VASP, 4 runs (100 to 103 atoms): 297 to 1,273 s each on 16 vCPUs (AMD EPYC, Intel Xeon).", "r²SCAN+rVV10 elastic constants in VASP, 6 runs (100 to 103 atoms): 571 to 1,636 s each on 16 vCPUs (AMD EPYC, Intel Xeon).", "HSE06 levels in VASP, 4 runs (100 to 103 atoms): 166 to 353 s each on 16 vCPUs (AMD EPYC, Intel Xeon).", "r²SCAN optical spectrum in VASP, 4 runs (100 to 103 atoms): 492 to 843 s each on 16 vCPUs (AMD EPYC, Intel Xeon)."]}